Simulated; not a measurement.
{"formula": "TmCo2B2C", "space_group": "I4/mmm", "property": "surface energy and work function", "of": {"face": "(1 0 1)", "terminations": ["Tm, with Co at 0.82 Å beneath it as cut", "Co, with B at 0.36 Å beneath it as cut"]}, "method": {"name": "r²SCAN on a slab", "program": "our DFT code"}, "notes": ["The slab's two sides differ, so its energy and stress are their means, and any pair of numbers is in the order of the terminations.", "The slab is bare and stoichiometric. A learned potential (PET-OMat) chose its cut and starting positions, from which r²SCAN relaxed it, with its middle held.", "The remaining notes are on the crystal's structure and ground state.", "Tm is calculated as trivalent, with its 4f electrons held in the core, so their moment and levels are left out. Its PAW file is pslibrary's, regenerated with an added f projector that was set by agreement with VASP.", "r²SCAN puts the magnetic metals Cr, Fe and Co too low in energy beside many of their compounds, so one that has been made can seem unstable, most of all where that element is among its competing phases.", "r²SCAN can give a metal moments that are too large, or that the real one lacks, and can choose the wrong order."], "caution": "Some of these results are doubtful; see the notes after them.", "values": {"mean_surface_energy_J_per_m2": null, "work_function_eV": null}, "structure": {"cell": {"a": 3.442, "c": 10.607}, "sites": [["Tm", "2a", 0, 0, 0], ["Co", "4d", 0, 0.5, 0.25], ["B", "4e", 0, 0, 0.3588], ["C", "2b", 0, 0, 0.5]], "relaxed_in": "r²SCAN", "starting_structure": "a calculated one from the Materials Project", "slab": {"atoms": 48, "thickness_A": 13.1, "surface_cell": {"a": 3.44, "b": 11.15, "gamma": 90.0}}}, "ground_state": {"method": "r²SCAN", "program": "our DFT code", "energy_above_hull_meV_per_atom": 22, "magnetic_order_without_4f_moments": "antiferromagnetic"}, "notes_on_the_results": {"notes": ["The slab, or the cell that it's set against, may not have kept the crystal's state of spins and orbitals. So its figures are unreliable, and none is given as a value.", "The cut breaks 20.8 Tm–Co (3.16 Å), 10.4 Co–B (2.07 Å), 10.4 Co–Co (2.43 Å), 10.4 Tm–C (2.43 Å) and 5.2 Tm–Tm (3.44 Å) bonds per nm², besides 20.8 Tm–B (2.86 Å) contacts, for the two new faces together."], "on_the_method": {"known_error": "None applies, since it gives no value."}}, "run_times": {"this_property": ["The learned potential PET-OMat, first guess at the structure, which DFT may not use (12 atoms): 12 s on 4 vCPUs (Intel Xeon).", "The learned potential PET-OMat, screening and relaxations of candidate slabs, 3 runs (at most 96 atoms): from 67 s (1 face) to 3.7 min (12 faces) on 16 vCPUs, summing to 6.1 min.", "Our DFT code, r²SCAN relaxation in a fixed cell, 4 runs (spin-polarised, cell with vacuum): from 96 s (24 atoms, 121 k-points, 7 steps) to 18 min (96 atoms, 24 k-points, 8 steps) on 16 vCPUs (Intel Xeon), summing to 41 min.", "Our DFT code, r²SCAN single point, 8 runs (spin-polarised): from 32 s (12 atoms, 1,792 k-points) to 21 min (96 atoms, 40 k-points, cell with vacuum) on 16 vCPUs (Intel Xeon), summing to 43 min.", "Together these used 24 vCPU-hours.", "These runs were for 4 cuts of its faces together."]}}